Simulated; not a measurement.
{"formula": "KRaGdWO6", "space_group": "F-43m", "property": "barrier to an ion's migration", "of": {"ion": "K", "charge": 1, "mechanism": "vacancy", "path": "the easiest"}, "method": {"name": "a search for hops in the learned potential PET-MAD, which gave no path to be calculated in r²SCAN", "program": "UPET 0.3.1 and ASE 3.30", "known_error": "For vacancies of singly charged cations in eleven crystals in our tests, plain r²SCAN missed measured barriers by 0.1 eV on average, and at worst by 0.3 eV; none of those tests was on a magnet."}, "notes": ["The search ran in the learned potential PET-MAD, in a supercell of 80 atoms that repeats every 11.9 Å, with the crystal's lattice held. The potential has no notion of charge.", "Every barrier, place, length and energy here, but the perfect crystal's, comes from structures that the learned potential relaxed and DFT didn't.", "The values leave out spin–orbit coupling.", "The remaining notes are on the crystal's structure and ground state.", "Nearly all the compounds of Ra from which the hull is built are copies of like elements' compounds, so a missing competing phase is likelier than usual.", "The gap in r²SCAN is typically 20 to 30% too narrow, by our tests.", "r²SCAN can choose the wrong magnetic order, or give one to a crystal that really has none."], "caution": "Some of these results are doubtful; see the notes after them.", "values": {"barrier_eV": null}, "structure": {"cell": {"a": 8.445}, "sites": [["K", "4a", 0, 0, 0], ["Ra", "4b", 0.5, 0.5, 0.5], ["Gd", "4c", 0.25, 0.25, 0.25], ["W", "4d", 0.75, 0.75, 0.75], ["O", "24g", 0.5215, 0.25, 0.25]], "relaxed_in": "r²SCAN", "starting_structure": "a guess, made by putting other elements into another crystal's structure, with its cell estimated from like compounds, by learned potentials and a fit to DFT's volumes"}, "ground_state": {"method": "r²SCAN", "program": "dft", "energy_above_hull_meV_per_atom": 0, "magnetic_order": "ferromagnetic", "kind_of_order_is_decided_in_this_method": false}, "notes_on_the_results": {"notes": ["No barrier is given, since the search in the learned potential found no path through the crystal among the hops of up to 9.4 Å that it screened. It dropped 2 of those, for lying over about 5 eV halfway or for sliding to another resting place. Longer hops weren't tried.", "In PET-MAD the perfect supercell is slightly unstable: relaxed from small random shifts, its atoms end up to 0.19 Å from their sites, and its energy falls by 1.2 meV per atom, or 0.10 eV in all. The hops are those of the distorted supercell, with one of each kind standing for the rest.", "PET-MAD learned from calculations without spin, so its routes and energies leave out the effect of any moments.", "Only PET-MAD knows all of this crystal's elements, and by itself it can be far off for such open shells: in our tests its volumes were often 5% from DFT's, and sometimes over 13%.", "The potential's own figures are also in doubt, since the potential by itself can be far off for these elements.", "No second potential knows these elements, so none checks the first.", "The remaining notes are on the crystal's structure and ground state.", "The magnetic order is undecided, since the lowest states are too close to rank with confidence.", "The gap depends on the order: in r²SCAN and on the same k-points, another state, with opposed spins and no net moment, has a gap that is 0.08 eV wider."]}, "run_times": {"this_property": ["The learned potential PET-MAD, relaxations and nudged elastic bands for a vacancy's hops (79 atoms, minima and saddles relaxed again with 319 atoms): 18 min on 16 vCPUs (AMD EPYC)."]}}